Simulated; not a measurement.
{"formula": "NbO2", "space_group": "I4_1/a", "property": "vacancy", "of": {"defect": "O vacancy", "site": ["O", "16f", 0.1251, 0.0129, 0.2572], "charge": 0}, "method": {"name": "r²SCAN supercell, relaxed in a fixed cell", "program": "dft", "known_error": "In 25 pure metals the vacancy's energy was 0.3 eV from the measured one on average and up to 1.1 eV off, and O's in twelve oxides 0.8 eV and up to 1.9; no alloy or metallic compound was checked, and of magnetic compounds only two oxides, whose O vacancies were 0.3 and 0.9 eV too high."}, "notes": ["It is in a supercell of 96 atoms that repeats every 10.2 Å.", "In the compound the chemical potential of O is at most its element's, and wherever it is lower, the vacancy costs less by as much.", "Only the neutral defect was calculated, though in a crystal with a gap a charged one may cost less.", "An element's sites are numbered in the order in which the structure lists them."], "values": {"formation_energy_with_its_atom_put_in_its_element_eV": 6.11, "the_same_with_no_atom_moved_eV": 6.44, "element_as": "O₂ molecules", "change_of_net_moment_muB": 0.0}, "structure": {"origin_choice": 2, "cell": {"a": 13.728, "c": 5.99}, "sites": [["Nb", "16f", 0.1139, 0.1244, 0.4736], ["Nb", "16f", 0.1251, 0.3845, 0.2206], ["O", "16f", 0.0127, 0.3742, 0.9897], ["O", "16f", 0.0259, 0.3757, 0.5032], ["O", "16f", 0.1251, 0.0129, 0.2572], ["O", "16f", 0.125, 0.0238, 0.7486]], "relaxed_in": "r²SCAN", "starting_structure": "a measured one from the Crystallography Open Database"}, "ground_state": {"method": "r²SCAN", "program": "dft", "energy_above_hull_meV_per_atom": 0, "magnetic_order": "none"}, "notes_on_the_results": {"notes": ["Of the sites that DFT relaxed, the cheapest is O3.", "Relaxing moves the nearest atoms: 3 Nb by between 0.11 Å inwards and 0.03 Å outwards.", "The crystal's gap in r²SCAN is 0.71 eV, and the vacancy leaves no level deep in it, and no free electrons or holes. Its filled levels lie up to about 0.2 eV above the valence band, so any electrons that it frees lie there or lower.", "A learned potential (PET-OMat) gave DFT its first guesses, and found no other low minimum by pushing the atoms around this vacancy. Also relaxed: O2, 0.03 eV higher (its largest move is Nb's 0.45 Å and its tightest new contact is Nb–Nb at 3.12 Å); O1, 0.09 eV higher (its largest move is Nb's 0.17 Å and its highest filled level lies about 0.2 eV above the valence band); O4 from its first guess, 0.12 eV higher (its largest move is Nb's 0.46 Å and its tightest new contact is Nb–Nb at 3.13 Å); O4 from the undistorted crystal, 0.34 eV higher.", "The remaining notes are on the crystal's structure and ground state.", "At its size, the gap in r²SCAN is typically 20 to 40% too narrow, by our tests, and can be under half the real one."]}, "run_times": {"this_property": ["The learned potential PET-OMat, relaxations of a supercell with a vacancy (95 atoms, 4 defect positions): 71 s on 16 vCPUs (Intel Xeon).", "r²SCAN relaxation in a fixed cell, 7 runs (12 k-points): from 3.4 min (96 atoms, 5 steps) to 24 min (95 atoms, 20 steps) on 16 vCPUs (AMD EPYC), summing to 97 min.", "r²SCAN single point, 21 runs: from 27 s (48 atoms, 80 k-points) to 11 min (95 atoms, 12 k-points, spin-polarised) on 16 vCPUs, summing to 98 min.", "r²SCAN single point (48 atoms, 24 k-points): 71 s on 4 vCPUs (Intel Xeon).", "Together these used 52 vCPU-hours.", "Its runs, timed or not, include those on the perfect crystal, but not any shared ones behind its element's energy."]}}